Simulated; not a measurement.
{"formula": "Nb6Cr5Al", "space_group": "Immm", "property": "electric field gradients and quadrupole couplings", "method": {"name": "r²SCAN", "program": "dft", "known_error": "In our tests on 74 crystals, none a known magnet or with a U, 83 quadrupole couplings lay typically 10% from the measured ones, but small ones can be far off, and in four salts with nearly degenerate d orbitals Fe's Mössbauer splittings were mostly 1.6 to 3 times too large."}, "notes": ["The gradients are for atoms at rest. Vzz is the tensor's principal value of largest size. A coupling is the size of eQVzz/h, for the isotope's tabulated quadrupole moment Q (Stone, IAEA, INDC(NDS)-0833, 2021). A site's number counts its element's sites in the structure's order.", "The gradients are those of the magnetic state, whose order, uneven filling of the orbitals or slight distortion can give a site a gradient or an asymmetry that the structure's symmetry forbids. Where it makes a site's atoms differ, the largest is given. An NQR line leaves out the hyperfine field of that order, which would split it.", "The remaining notes are on the crystal's structure and ground state.", "r²SCAN puts the magnetic metals Cr, Fe and Co too low in energy beside many of their compounds, so one that has been made can seem unstable, most of all where that element is among its competing phases."], "caution": "Some of these results are doubtful; see the notes after them.", "values": {"sites": {"Nb1": {"Vzz_1e21_V_per_m2": 3.07, "asymmetry": 0.17, "isotope": "93Nb", "quadrupole_coupling_size_MHz": 23.8, "highest_NQR_line_MHz": 3.96}, "Nb2": {"Vzz_1e21_V_per_m2": 1.49, "asymmetry": 1.0, "isotope": "93Nb", "quadrupole_coupling_size_MHz": 11.6, "highest_NQR_line_MHz": 1.76}, "Cr1": {"Vzz_1e21_V_per_m2": 2.07, "asymmetry": 0.37, "isotope": "53Cr", "quadrupole_coupling_size_MHz": 7.5, "highest_NQR_line_MHz": 3.83}, "Cr2": {"Vzz_1e21_V_per_m2": -0.38, "asymmetry": 0.06, "isotope": "53Cr", "quadrupole_coupling_size_MHz": 1.37, "highest_NQR_line_MHz": 0.684}, "Cr3": {"Vzz_1e21_V_per_m2": 0.77, "asymmetry": 0.45, "isotope": "53Cr", "quadrupole_coupling_size_MHz": 2.78, "highest_NQR_line_MHz": 1.44}, "Al": {"Vzz_1e21_V_per_m2": 0.16, "asymmetry": 0.85, "Vzz_axis": "along b", "isotope": "27Al", "quadrupole_coupling_size_MHz": 0.557, "highest_NQR_line_MHz": 0.151}}}, "structure": {"cell": {"a": 4.384, "b": 6.26, "c": 13.213}, "sites": [["Nb", "4g", 0, 0.238, 0], ["Nb", "8l", 0, 0.2546, 0.3302], ["Cr", "2b", 0, 0.5, 0.5], ["Cr", "4i", 0, 0, 0.1689], ["Cr", "4j", 0.5, 0, 0.3399], ["Al", "2c", 0.5, 0.5, 0]], "relaxed_in": "r²SCAN", "starting_structure": "a guess, made by putting other elements into a known structure and scaling its cell"}, "ground_state": {"method": "r²SCAN", "program": "dft", "energy_above_hull_meV_per_atom": 190, "magnetic_order": "ferromagnetic", "kind_of_order_is_decided_in_this_method": false}, "notes_on_the_results": {"notes": ["At Al, a coarser mesh of k-points changes the gradient by 6%.", "By Löwdin's projections, Al's p orbital along the axis of Vzz holds 0.83 electrons, and the two across it 0.83 each on average. These counts move charge from anions to cations, so they compare only between sites with like neighbours, and to about 0.03 electron. In our tests an imbalance of under 0.2 electron followed the gradient poorly.", "At Nb1, Nb2, Cr1, Cr2 and Cr3, a coarser mesh of k-points may change the gradient by up to a quarter, or by 0.04 × 10²¹ V/m² where it is small.", "Where the asymmetry is near 1, Vzz's sign and axis say little.", "The remaining notes are on the crystal's structure and ground state.", "The magnetic order is undecided, since the lowest states are too close to rank with confidence. DFT often gives a metal weak moments that the real one lacks, so this one's may not be real."]}, "run_times": {"this_property": ["r²SCAN single point with electric field gradients, 2 runs (12 atoms, spin-polarised): 65 s (480 k-points) and 2.4 min (1,080 k-points) on 16 vCPUs (AMD EPYC).", "r²SCAN single point (12 atoms, 480 k-points, spin-polarised): 48 s on 16 vCPUs (AMD EPYC).", "Together these used 68 vCPU-minutes."]}}